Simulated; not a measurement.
{"fragment": "SiH3SiH2", "formula": "Si2H5", "covered_by": "hfac*, 3 in the cell, or 1.7 a nm²", "abbreviations": {"hfac": "hexafluoroacetylacetonate, C5HO2F6"}, "face": "Rh(211)", "about": "Part of a network of reactions for the thermal atomic layer deposition of Rh on itself. The slab was cut from the crystal at rev-vdW-DF2's lattice (a = 3.811 Å), and is 8.4 Å thick, with its lowest 50% of atoms held. It has (111) terraces three atoms wide, between (100) steps. In rev-vdW-DF2's tests of this slab with Cl, CO and an adatom, a finer k-mesh than the energies' moved an energy of adsorption by up to 0.02 eV (1.3%), a wider cell (where the site was the same) by 0.006 eV (0.4%), and more held layers by 0.03 eV (1.7%), where the percentages are of those energies' mean size. The clean slab has no moment in rev-vdW-DF2, but r²SCAN+rVV10 has a magnetic state that is 2 meV an atom lower, which isn't used.", "method": "Plane-wave PAW DFT in our DFT code. rev-vdW-DF2 made the structures and vibrations, from starts that learned potentials proposed, and r²SCAN+rVV10, optB88-vdW and RPBE are single points on those structures. optB88-vdW is close kin to rev-vdW-DF2, so their agreement shows little. RPBE has no dispersion, so it binds large fragments too weakly, to the slab and to each other. A star marks what is adsorbed. Energies are electronic, with no zero-point energy unless they say so. PET-MAD ran with D3 dispersion. The slab is Rh120, with its lowest 60 atoms held, in a cell of 1.78 nm² by 27.5 Å, with a dipole correction. Its k-mesh is 2×2 shifted for structures and 2×2 shifted for energies, which are extrapolated from a Gaussian smearing of 0.2 eV. Each energy had a search for lower electronic states. rev-vdW-DF2's also tested for a magnet, and the other methods have spin only where it found one. In a bond or a structure the slab's atoms are marked (s) and the layer's (l), and z is from the slab's highest atom under the layer alone. Atoms count as bonded within 1.22 times the sum of their covalent radii plus 0.1 Å, and hollows of different stacking aren't told apart. Wavenumbers are with the slab held still, so by the reduced mass the stretch of a bond to one of its atoms is too low, by up to about half where that atom is much the lighter. The layer is held still too, so the stretch of a heavy atom's bond to one of its light atoms can be several times too low. The layer's copies are spectators, and whatever the equation names is added to them. Every structure has that same count, which stay whole on the slab but are arranged anew, and its energy is taken against the layer alone, as its own search arranged it, which needn't be the lowest way. What is added can squeeze the spectators into the rest of a small cell, which can cost more than on a wide face at this coverage. Only a metal atom that is added, bare or in a complex, may bond to spectators, and not if one of its ligands is their like. Any other bond to one counts as another species, and so as another step. Whether such a layer would form, or last at a process's temperature, isn't tested here.", "the_layer_alone_in_rev-vdW-DF2": {"copies_by_their_bonds": {"C to 1 Rh (×2); O to 1 Rh (×2)": 3}}, "known_errors": ["Against 9 binding energies of H, O and small molecules on Ru, Rh and Ir, derived from measurements, the mean absolute error was 0.33 eV (29% of the mean size) in rev-vdW-DF2, 0.49 (43%) in r²SCAN+rVV10, 0.33 (29%) in optB88-vdW and 0.29 (25%) in RPBE. In rev-vdW-DF2, all of them were too strong. RPBE's error is mostly that of NH₃ and two alkanes, which it binds too weakly or not at all. In rev-vdW-DF2, 7 differences between them of over 0.2 eV (0.61 on average) were 25% off, and 100% had the right sign. So rev-vdW-DF2 missed our pass mark (0.2 eV and 25%, with differences under 50% off and 85% right in sign). Trends between faces are barely tested. No measured case had a halogen, a precursor or a large ligand, or was on Mo or a compound.", "That check is of clean faces. Among spectators only two values were checked, water's binding among O on Ru and CO's barrier to burning among O on Rh (with 0.44 of a layer, against the measured 0.5), and the mean absolute error was 0.18 eV (20% of the mean size) in rev-vdW-DF2, 0.33 (37%) in r²SCAN+rVV10, 0.18 (21%) in optB88-vdW and 0.27 (30%) in RPBE. These are too few for a pass.", "A lower arrangement may exist. A fragment that is no step's reactant has seldom had such a start.", "Of 161 random states and tops on covered faces, a search twice as long from another seed found one lower by over 0.1 eV for 29 (18%), by 1.12 eV at most, and only a higher one for 25. It found one for 1 of the 2 that had none.", "In 14 random cases with no spin in the narrower cells, VASP's r²SCAN+rVV10 gave the saddles' heights over their two ends within 0.008 eV of this program's on average (1.0% of their mean size), and 0.04 eV at worst."], "search": "The learned potential PET-MAD relaxed 56 starts, and then 32 changes to the lowest. Some were set aside, as it broke up (50 starts); a spectator broke up (3 starts); one of the slab's atoms left its site (1 start); it bonded to a spectator (1 start). Another learned potential relaxed the lowest again. DFT relaxed 4 of the proposed structures.", "reaction": "2 SiH4(g) → SiH3SiH2* + 1.5 H2(g)", "its_energy_eV": {"covered": {"rev-vdW-DF2": -2.73, "r²SCAN+rVV10": -3.2, "optB88-vdW": -2.54, "RPBE": -1.31, "range": "1.89 eV, 77% of their mean size (0.66 eV without RPBE)", "signs": "agree"}}, "in_rev-vdW-DF2": {"bonded": "Si to 3 Rh; H to 1 Rh (×3); Si to 2 Rh", "bonds_to_the_slab_Å": {"Si1–Rh(s)": [2.29, 2.39, 2.4], "H2–Rh(s)": [1.72], "H3–Rh(s)": [1.7], "Si4–Rh(s)": [2.35, 2.38], "H5–Rh(s)": [1.64]}, "own_bonds_Å": {"Si1–H2": 1.71, "Si1–H3": 1.7, "Si1–Si4": 2.88, "Si4–H5": 1.87, "Si4–H6": 1.49, "Si4–H7": 1.49}, "bader_charge_e": 1.02, "bader_charges_e": {"Si1": 1.21, "H2": -0.33, "H3": -0.34, "Si4": 1.93, "H5": -0.2, "H6": -0.61, "H7": -0.63}, "work_function_eV": {"the_layer_alone": 5.8, "with_it": 5.68}, "wavenumbers_cm-1": "101 179 190 221 250 280 307 318 438 455 532 587 693 784 915 953 1486 1533 1785 2149 2158", "to_the_nearest_spectators_Å": ["H3–H(l) 2.06", "H7–F(l) 2.65", "H6–F(l) 2.67"], "structure_Å": "Si1 0.00 0.00 1.40; H2 -1.61 -0.22 0.89; H3 0.12 1.70 1.50; Si4 1.40 -2.46 1.92; H5 2.01 -4.19 1.53; H6 2.41 -2.15 2.97; H7 0.13 -2.81 2.63; Rh(s) -1.08 -0.12 -0.74; Rh(s) 0.86 1.71 -0.03; Rh(s) 1.47 -1.05 0.00; Rh(s) 1.93 -3.68 -0.02; H(l) 1.08 3.30 2.36; F(l) -2.35 -3.48 1.99; F(l) 4.98 -1.48 3.30"}, "notes": ["So that value says nothing of the layer's effect, and isn't given."], "doubts": ["Some of these results are doubtful; see the notes after them."], "notes_on_the_results": {"doubts": ["In rev-vdW-DF2 3 of 4 starts of SiH3SiH2* didn't stay as they were. The lowest of those became SiH3SiH* + H*, 0.51 eV below the given state, which may be short-lived."]}, "run_times": ["a search for a fragment's layers with the learned potential PET-MAD (218 atoms): 7,872 s on 16 vCPUs (AMD EPYC).", "anneals by molecular dynamics, and relaxations with a learned potential, and not DFT (162 atoms): 142 s on one shared H100.", "relaxations with a learned potential, and not DFT, 2 runs (162 to 169 atoms): 2 to 3 s each on one shared H100.", "rev-vdW-DF2 relaxation of a slab in our DFT code, 9 runs (162 to 169 atoms): 321 to 3,013 s each on 16 vCPUs (AMD EPYC, Intel Xeon).", "rev-vdW-DF2 single point on a slab in our DFT code, with a search for lower electronic states, 3 runs (162 to 169 atoms): 86 to 2,434 s each on 16 vCPUs (AMD EPYC, Intel Xeon).", "a search for a fragment's poses with the learned potential PET-MAD (127 atoms): 307 s on 16 vCPUs (AMD EPYC).", "a search for a fragment's poses among spectators with the learned potential PET-MAD (169 atoms): 1,308 s on 16 vCPUs (AMD EPYC).", "r²SCAN+rVV10 single point on a slab in our DFT code, with a search for lower electronic states, 2 runs (162 to 169 atoms): 373 to 538 s each on 16 vCPUs (AMD EPYC).", "optB88-vdW single point on a slab in our DFT code, with a search for lower electronic states, 2 runs (162 to 169 atoms): 151 to 153 s each on 16 vCPUs (AMD EPYC, Intel Xeon).", "RPBE single point on a slab in our DFT code, with a search for lower electronic states, 2 runs (162 to 169 atoms): 92 to 317 s each on 16 vCPUs (AMD EPYC, Intel Xeon).", "rev-vdW-DF2 force constants of an adsorbate by finite differences in our DFT code, 2 runs (169 atoms): 1,485 to 2,979 s each on 16 vCPUs (AMD EPYC, Intel Xeon)."]}